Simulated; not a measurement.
{"formula": "Cu2ZnSiTe2S2", "space_group": "C2", "property": "second-order optical susceptibility", "method": {"name": "r²SCAN perturbation theory to third order, for the electrons at low frequency with the ions held", "program": "The DFT code, with our own scripts for the figures over directions", "known_error": "In our tests on CdTe, ZnGeP₂, GaAs and ZnO, whose gaps in r²SCAN are under 1.5 eV, the largest entries were 1.2, 1.2, 1.35 and 3.2 times those measured with infrared light (ZnO's by Zu et al., arXiv:2304.14532), and a smaller entry was far rougher."}, "notes": ["The response has local fields but no excitons, and keeps r²SCAN's own gap, which is about 1.1 eV on its k-mesh, though a mesh can miss the band edges.", "d is half of χ⁽²⁾, in Voigt's notation with x along a, y along b and z normal to both. Symmetry, and Kleinman's at low frequency, gives the entries that aren't listed, and all change sign in the inverted crystal.", "A powder's d is Kurtz and Perry's root mean square over orientations, which ignores phase matching. The largest d is a size, without its sign.", "Copper's filled 3d levels lie too high in r²SCAN, which often makes the gap far too narrow, so the electrons' response may be several times too large.", "The values leave out spin–orbit coupling.", "The remaining notes are on the crystal's structure and ground state.", "r²SCAN puts Cu's and Ag's filled d levels too high, so such a compound's gap is typically 0.6 to 1.1 eV too narrow, and can close."], "structure": {"cell": {"a": 12.405, "b": 5.602, "c": 5.575, "beta": 115.35}, "sites": [["Cu", "4c", 0.2496, 0, 0.3062], ["Zn", "2a", 0, 0.4745, 0], ["Si", "2b", 0, 0.0402, 0.5], ["Te", "4c", 0.1335, 0.7689, 0.871], ["S", "4c", 0.1192, 0.245, 0.383]], "relaxed_in": "r²SCAN", "starting_structure": "a calculated one from the Open Quantum Materials Database"}, "values": {"powder_d_pm_per_V": 37.3, "largest_d_with_pump_and_harmonic_polarised_alike_pm_per_V": 64.4, "light_polarised_for_that_d": "at θ = 46° from z and φ = 58° from x", "d_pm_per_V": {"d23": -33.9, "d14": -33.4, "d22": -18.7, "d16": 8.16}, "refractive_indices_for_light_polarised": {"at θ = 34° from z and φ = 180° from x": 2.899, "along b": 2.936, "at θ = 56° from z and φ = 0° from x": 3.052}, "miller_ratio_pm_per_V": 0.079}, "ground_state": {"method": "r²SCAN", "program": "dft", "energy_above_hull_meV_per_atom": 54, "magnetic_order": "none"}, "notes_on_the_results": {"notes": ["Miller's ratio is the powder's d over the cube of the mean linear susceptibility. The run bounds its own numerical error at 0.04 pm/V in an entry of d."]}, "run_times": {"this_property": ["r²SCAN DFPT Raman tensors and χ⁽²⁾ with their ground state (8 atoms, 4×4×4 k-mesh, 9×9×9 k-mesh for the density and further k-points of its own for the field's response): 11 min on 16 vCPUs (AMD EPYC)."]}}